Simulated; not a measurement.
{"formula": "CaSiO3", "space_group": "P2_1/c", "property": "point defect", "of": {"defect": "Li on Ca's site", "site": ["Ca", "4e", 0.0289, 0.1246, 0.2527]}, "method": {"name": "DD-RSH-CAM supercell at one k-point, with the atoms held where r²SCAN left them after a search in PBEsol, and corrected for its size", "program": "VASP 6.6.1, with our DFT code for the band gap and the permittivities, and pydefect 0.10.1 for the correction", "known_error": "Four deep acceptors' levels were 0.4 to 1.2 eV deeper than measured."}, "notes": ["Only the nearest neighbours are listed, so longer bonds may be left out.", "In our tests on nine oxides of Zn, Cd or main-group metals, DD-RSH-CAM's gap was always wider than the measured one, by 0.7 eV on average. So this gap may be too wide, and levels may lie nearer one edge or both than is given.", "The remaining notes are on the crystal's structure and ground state.", "The gap in r²SCAN is typically 20 to 30% too narrow, by our tests."], "caution": "Some of these results are doubtful; see the notes after them.", "structure": {"cell": {"a": 7.075, "b": 7.32, "c": 15.417, "beta": 95.51}, "sites": [["Ca", "4e", 0.0289, 0.1246, 0.2527], ["Ca", "4e", 0.2601, 0.6266, 0.5998], ["Ca", "4e", 0.2632, 0.1218, 0.602], ["Si", "4e", 0.2306, 0.1584, 0.9075], ["Si", "4e", 0.2306, 0.5924, 0.9076], ["Si", "4e", 0.4434, 0.6238, 0.3015], ["O", "4e", 0.0346, 0.6392, 0.8494], ["O", "4e", 0.0358, 0.1124, 0.8479], ["O", "4e", 0.2337, 0.1223, 0.0092], ["O", "4e", 0.2369, 0.6278, 0.0099], ["O", "4e", 0.2725, 0.1242, 0.39], ["O", "4e", 0.2997, 0.6238, 0.2144], ["O", "4e", 0.3299, 0.1253, 0.201], ["O", "4e", 0.4063, 0.6967, 0.8644], ["O", "4e", 0.4076, 0.0556, 0.8642]], "relaxed_in": "r²SCAN", "starting_structure": "a measured one from the Crystallography Open Database"}, "values": {"host_band_gap_eV": 9.12, "stable_charges": [0, -1], "further_charges_may_be_stable": true, "transition_levels": [{"charges": "0/-1", "above_valence_band_eV": 2.88, "below_conduction_band_eV": 6.24}]}, "ground_state": {"method": "r²SCAN", "program": "our DFT code", "energy_above_hull_meV_per_atom": 0, "magnetic_order": "none"}, "notes_on_the_results": {"notes": ["Charges from +1 to −1 were calculated, in a supercell of 120 atoms whose images lie 10.2 Å apart. There, at one mean-value k-point, away from Γ, VASP relaxed eleven defect structures with PBEsol, and then, with r²SCAN, the best at each charge that the defect held. A relaxation stops, often at its first step in the second functional, once it is predicted to gain under 4 meV more in the first or 8 meV in the second, and that gain is counted. One that runs out of steps may have up to 50 meV left. The size correction (after Kumagai and Oba) uses a static permittivity of 6.8 to 7.3 by axis. Of three sites it is on the one that is lowest at a charge of −1, by 0.01 and 0.04 eV in PBEsol. Its other charges were started only there, and on another site its levels may differ.", "VASP then ran DD-RSH-CAM on three of the defect's structures and on the perfect cell, with the atoms held. Those are the states that were stable in r²SCAN or might become so, and the hybrid hasn't tested any other charge. The valence-band top is the perfect cell's highest level, moved by r²SCAN's step from its k-point to the true top, and the gap of 9.1 eV is DD-RSH-CAM's by our DFT code. DD-RSH-CAM's share of exact exchange falls from 100% at short range to 37% at long range, which is the inverse of the crystal's electronic permittivity, and is half way between at 0.3 Å.", "As the Fermi level rises through the gap, the defect's charge goes from 0 to −1. (0/−1) lies 2.88 eV above the valence-band top and 6.24 eV below the conduction-band bottom. No positive state was found to be stable in the gap (but no starting structure put a second hole into the first one's distortion).", "Counting from the valence-band top, the study from r²SCAN's energies, in HSE06's gap of 6.7 eV, has (0/−1) at 1.97 eV. That puts (0/−1) 4.74 eV below HSE06's conduction-band bottom. That study's energy at a charge of 0 isn't plain r²SCAN's, whose self-interaction tends to spread a carrier. The trapped hole's energy is taken from its orbital, as calculated in the same structure without that carrier.", "At a charge of −1, it has 5 O at 2.11 to 2.56 Å, where Ca had 7 O at 2.34 to 2.60 Å (of which 2 O are now 2.68 to 3.10 Å away), and lies 0.3 Å off the site. At a charge of 0, with one unpaired electron and 80% of the atoms' spin on one O, it has 3 O at 1.99 to 2.21 Å, where Ca had 7 O at 2.34 to 2.60 Å (of which 4 O are now 2.64 to 3.25 Å away), and lies 0.5 Å off the site.", "At a charge of 0, DD-RSH-CAM leaves a force of 2.1 eV/Å, net of any in the perfect cell, on an atom, so that state might gain up to some tenths of an eV by relaxing. With self-interaction taken out, the study in r²SCAN traps a hole 1.97 eV from the valence-band top, at a charge of 0. Methods can differ by half an eV or more on such a carrier, even on one structure."]}, "run_times": {"this_property": ["Our DFT code, r²SCAN DFPT permittivity and Born charges with their ground state (60 atoms, 18 k-points, further k-points of its own for the field's response): 50 s on 16 vCPUs (AMD EPYC).", "Our DFT code, RPA@r²SCAN dielectric matrix at one q-point with its ground state (60 atoms, 2 k-points, 3,315 empty bands, 100 eV screening cutoff): 8.2 min on 16 vCPUs (AMD EPYC).", "Our DFT code, DD-RSH-CAM single point (60 atoms, 8 k-points): 3.6 min on 32 vCPUs (AMD EPYC).", "Our DFT code, DD-RSH-CAM's screened stand-in single point with band energies (60 atoms, 8 k-points, bands at 1 k-point): 3.6 min on 32 vCPUs (AMD EPYC).", "Our DFT code, r²SCAN single point (60 atoms, 18 k-points): 12 s on 16 vCPUs (AMD EPYC).", "Our DFT code, HSE06 single point with band energies (60 atoms, 8 k-points, bands at 1 k-point): 2.9 min on 32 vCPUs (AMD EPYC).", "Our DFT code, r²SCAN single point with band energies (60 atoms, 24 k-points, bands at 4 k-points): 21 s on 16 vCPUs (AMD EPYC).", "Our DFT code, r²SCAN DFPT Γ-point phonons, permittivity and Born charges with their ground state (60 atoms, 18 k-points, further k-points of its own for the field's response): 5.3 min on 16 vCPUs (AMD EPYC).", "pydefect, finite-size charge corrections, 20 runs: 2 to 4 s each on 4 vCPUs, summing to 60 s.", "Its runs, timed or not, include those on the perfect crystal, and the semilocal search for the defect's structures."]}}